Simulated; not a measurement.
{"formula": "SrAgP3O9", "space_group": "P-1", "property": "refractive index and optical absorption", "method": {"name": "r²SCAN by independent particles, moved to HSE06's gap, without excitons, local fields, phonons or spin–orbit coupling", "program": "dft", "known_error": "In our tests on 54 crystals with direct gaps over 1.2 eV, it missed the refractive index measured below the gap by 3% on average, while Abbe numbers were about a quarter too high, and absorption near the edge was often only half the measured."}, "notes": ["The remaining notes are on the crystal's structure and ground state.", "r²SCAN puts Cu's and Ag's filled d levels too high, so such a compound's gap is typically 0.8 to 1.5 eV too narrow, and can close."], "caution": "Some of these results are doubtful; see the notes after them.", "structure": {"cell": {"a": 6.804, "b": 7.193, "c": 7.871, "alpha": 83.58, "beta": 81.33, "gamma": 83.99}, "sites": [["Ag", "2i", 0.0184, 0.1031, 0.1543], ["Sr", "2i", 0.4957, 0.7674, 0.8592], ["P", "2i", 0.1078, 0.6128, 0.2259], ["P", "2i", 0.3072, 0.8277, 0.4425], ["P", "2i", 0.3311, 0.2884, 0.7747], ["O", "2i", 0.1263, 0.3531, 0.7058], ["O", "2i", 0.1634, 0.7543, 0.076], ["O", "2i", 0.1611, 0.41, 0.2086], ["O", "2i", 0.1915, 0.6635, 0.3938], ["O", "2i", 0.2652, 0.8333, 0.6329], ["O", "2i", 0.2771, 0.0025, 0.325], ["O", "2i", 0.3214, 0.1093, 0.8932], ["O", "2i", 0.4118, 0.4413, 0.849], ["O", "2i", 0.4612, 0.2531, 0.5921]], "relaxed_in": "r²SCAN", "starting_structure": "a guess, made by putting other elements into another crystal's structure, and relaxing or resizing it with learned potentials"}, "values": {"refractive_index_at_long_wavelengths": 1.63, "electronic_permittivity": 2.65, "refractive_index_at_589_nm": 1.64, "refractive_index_at_589_nm_by_polarisation": {"at 32° from a": 1.63, "at 41° from c": 1.64, "at 40° from b": 1.66}, "birefringence_at_long_wavelengths": 0.026, "birefringence_at_589_nm": 0.027, "abbe_number": 73, "onset_of_direct_absorption_at_1_per_μm_eV": 5.85, "onset_above_band_gap_eV": 0.78, "onset_of_direct_absorption_at_10_per_μm_eV": 7.83, "direct_absorption_at_589_nm_per_μm": 0, "efficiency_of_an_ideal_solar_cell_0.5_μm_thick_by_direct_absorption_percent": 0.0}, "ground_state": {"method": "r²SCAN", "program": "dft", "energy_above_hull_meV_per_atom": 0, "magnetic_order": "none"}, "notes_on_the_results": {"notes": ["Every transition is moved up by 1.43 eV, which makes the least direct gap 5.21 eV, as in HSE06. The band gap in HSE06 is 5.07 eV, and without phonons nothing is absorbed between the two.", "The transition across r²SCAN's least direct gap, at Γ, is forbidden or nearly so: its Kane energy 2|p|²/m is under 0.01 eV. The first transition at that point whose mean Kane energy is 1 eV or more lies 2.65 eV higher.", "Direct absorption that is under 1 per μm, but can still matter in a thick piece, begins at the least direct gap of 5.21 eV.", "Some polarisation reaches 1 per μm at 5.73 eV, and at 6.79 eV all of them do, a spread of 1.05 eV. The first polarisation lies at 24° from b and the last at 23° from b, 8° apart.", "Spin–orbit coupling, which is left out, narrows the band gap by 0.05 eV, and may move the onsets by as much.", "The onsets share the error of HSE06's gap. In our tests on crystals other than halides to which it gave 4 to 6 eV, HSE06 missed 14 measured band gaps by 0.4 eV on average, nearly always too narrow, and 28 edges of absorption by as much, either way."]}, "run_times": {"this_property": ["HSE06 single point with band energies (28 atoms, 18 k-points, bands at 6 k-points): 37 s on 16 vCPUs (AMD EPYC).", "r²SCAN single point with independent-particle optics, 2 runs (28 atoms, 48 k-points): 19 s (1 k-point for the optics, 58 empty bands) and 4.0 min (92 empty bands) on 16 vCPUs (AMD EPYC).", "Together these used 79 vCPU-minutes."]}}